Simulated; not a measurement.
{"formula": "Ta5Mn", "space_group": "Cmmm", "property": "orbital make-up of the electronic states", "method": {"name": "r²SCAN, with Löwdin's projections of the states", "program": "our DFT code", "known_error": "In our tests on 61 crystals, our DFT code and VASP agreed within 0.05 eV on a centre and 1 point on a share nine times in ten, but another choice of orbitals often changes a share by 10 to 60% of itself, and typically moves a centre by 0.1 eV, or by 0.3 for an early metal's d and 0.7 for a metal's p."}, "notes": ["Our DFT code projects the states on free atoms' orbitals, made orthogonal by Löwdin's method, and our own script averages over energy, so counts and shares are approximate.", "A shell's centre is the mean energy of the middle 80% of its filled states, over all its element's atoms, and its marks are the means around their 10% and 90% points. Its count includes its share of the bonds, so a formally empty shell has one too.", "Energies are from the Fermi level, and states are counted down to −12 eV, or −17 for Ta 5d. A shell may have gaps between its marks, so its centre is a mean and needn't be a level. Weight in a distant band can pull a mark far out, and the centre too.", "Densities of states are of both spins, and are converged to about 5%, except beside narrow peaks and in dips. Those at the Fermi level are averaged over about 0.1 eV, so beside a steep edge they take in its tail.", "The rest of the states lies in shells that aren't named, such as most elements' outer s, or in no orbital, as between the atoms. Most metals' empty p shells aren't projected on, so their neighbours' counts and shares take in part of that weight.", "These states are calculated without spin–orbit coupling, which would split Ta 5d.", "The remaining notes are on the crystal's structure and ground state.", "r²SCAN can give a metal moments that are too large, or that the real one lacks, and can choose the wrong order."], "caution": "The crystal's structure or ground state is in some doubt; see the notes after the results.", "values": {"filled_shells": {"Ta 5d": {"electrons_per_atom": 4.1, "centre_eV": -1.89, "lower_mark_eV": -4.0, "upper_mark_eV": -0.4}, "Mn 3d": {"electrons_per_atom": 5.7, "centre_eV": -2.27, "lower_mark_eV": -3.7, "upper_mark_eV": -0.6}}, "states_at_the_fermi_level_per_eV_per_atom": 0.96, "mean_states_per_eV_per_atom_in_ranges_from_the_fermi_level": {"−1.5 to 0 eV": 1.33, "−0.3 to 0 eV": 1.12, "0 to 0.3 eV": 0.88, "0 to 1.5 eV": 0.7}, "shares_at_the_fermi_level_percent": {"Ta 5d": 69, "Mn 3d": 15, "the rest": 16}, "states_at_the_fermi_level_per_eV_per_atom_of_its_element": {"Ta 5d": 0.79, "Mn 3d": 0.85}}, "structure": {"cell": {"a": 4.589, "b": 13.667, "c": 3.284}, "sites": [["Ta", "2a", 0, 0, 0], ["Ta", "4i", 0, 0.3367, 0], ["Ta", "4j", 0, 0.1648, 0.5], ["Mn", "2c", 0.5, 0, 0.5]], "relaxed_in": "r²SCAN", "starting_structure": "a calculated one from the Alexandria database"}, "ground_state": {"method": "r²SCAN", "program": "our DFT code", "energy_above_hull_meV_per_atom": 88, "magnetic_order": "antiferromagnetic"}, "notes_on_the_results": {"notes": ["Within 1.5 eV of the Fermi level the density of states, per eV and atom and averaged over about 0.1 eV, is highest (1.48) at −0.45 eV. It stays above half of that from −2.68 to +0.93 eV, which reaches beyond those 1.5 eV. Within 1.5 eV of the Fermi level it is lowest (0.30) at +1.40 eV.", "The remaining notes are on the crystal's structure and ground state.", "Another structure of this formula, one from Alexandria in space group P4/mmm, lies 35 meV per atom below the crystal."]}, "run_times": {"this_property": ["Our DFT code, r²SCAN single point with density of states (12 atoms, 220 k-points, 1,600-point k-mesh for the density of states, spin-polarised): 84 s on 16 vCPUs (Intel Xeon)."]}}